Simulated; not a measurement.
{"formula": "LaCu2Zn2", "space_group": "I4/mmm", "property": "plasma frequency and Fermi velocity", "method": {"name": "r²SCAN", "program": "The DFT code and BoltzTraP2 26.3.1", "known_error": "In our tests on 28 metals, its plasma frequencies missed the measured ones by 13% in the median and were mostly too high, most of all in the magnets Fe and FeSn, at 1.7 and 2.6 times the measured."}, "notes": ["BoltzTraP2 interpolated the bands from 210 irreducible k-points. The sums over the Fermi surface are at 300 K, without spin–orbit coupling. The plasma frequency is Drude's, unscreened. All electrons are taken to have one mean free path λ, which isn't calculated. Correlations that make electrons heavier are left out."], "values": {"plasma_frequency_eV": 5.74, "rms_fermi_velocity_1e5_m_per_s": 5.94, "resistivity_times_mean_free_path_1e-16_ohm_m2": 9.47, "lowest_plasma_frequency_eV": 5.28, "highest_plasma_frequency_eV": 5.95, "resistivity_times_mean_free_path_along_best_axis_1e-16_ohm_m2": 8.8, "resistivity_times_mean_free_path_along_worst_axis_1e-16_ohm_m2": 11.2}, "structure": {"cell": {"a": 4.089, "c": 10.825}, "sites": [["La", "2a", 0, 0, 0], ["Cu", "4e", 0, 0, 0.3847], ["Zn", "4d", 0, 0.5, 0.25]], "relaxed_in": "r²SCAN", "starting_structure": "a calculated one from the Alexandria database"}, "ground_state": {"method": "r²SCAN", "program": "dft", "energy_above_hull_meV_per_atom": 47, "magnetic_order": "none"}, "notes_on_the_results": {"notes": ["The plasma frequency is 5.95 eV in the ab plane and 5.28 along c, with a root mean square of 5.74. On their own k-mesh, these sums have 0.65 states per eV and atom at the Fermi level.", "The resistivity times λ is 8.80 × 10⁻¹⁶ Ω m² in the ab plane and 11.2 along c, with a harmonic mean of 9.47."]}, "run_times": {"this_property": ["r²SCAN single point with band energies, 3 runs (5 atoms, 512 k-points): from 10 s (bands at 89 k-points) to 19 s (bands at 320 k-points) on 4 vCPUs (AMD EPYC), summing to 42 s.", "BoltzTraP2, band interpolation and Boltzmann transport, 2 runs (5 atoms, 5 bands): 7 s (89 irreducible k-points) and 7 s (210 irreducible k-points) on 4 vCPUs (AMD EPYC).", "Together these used 3.7 vCPU-minutes."]}}